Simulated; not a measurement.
{"material": "amorphous SiO₂/largely crystalline HfO₂ with an oxide layer of 50% Lu and 50% Nd", "family": "dipole layers between amorphous silica and largely crystalline hafnia", "design": {"dopant": "Lu", "codopant": "Nd", "share": 50}, "added_cations_1e14_per_cm2": {"Lu": 3.63, "Nd": 3.63}, "method": "Learned potentials made this structure. NEP89 quenched the two films, and PET-MAD relaxed them, and then, with every mass set to 25 u, melted the middle of the stack at 5000 K, held it at 3200 K for 4.5 ps, cooled it to 1400 K in 9 ps and then to 100 K, and relaxed it. r²SCAN in our DFT code at 500 eV (PAW, Γ point, dipole correction) then relaxed it for up to 12 steps, towards 0.12 eV/Å. Atoms tagged 0 stayed where the potentials put them, and those tagged 2 moved as one body. The undoped stacks' and crystalline oxides' values were calculated beforehand in our DFT code, with the same PAW files. A threshold shift is the vacuum step of a blank, which is the same stack with a layer of HfO₂, less this stack's. The learned potential is poor for open 4f shells, so it melted La in place of Nd, and only the DFT relaxation tells the two apart. There Nd is trivalent, with its 4f electrons held in the core, so their levels are left out of the gap.", "check_against_measurements": "This method missed its check: for six elements, differences between mean shifts were 0.32 V off, where 0.25 was allowed and predicting no change gives 0.44. That supports a large change's direction, and not its size. The other quantities are unchecked. No measured shift was compared for Lu. No measured shift was compared for Nd.", "limits": "There is no silicon channel, gate metal or fixed charge, and the layer was put at the interface by hand. The potentials have no explicit long-range electrostatics. PET-MAD's energies favour large dipoles more than r²SCAN's do, so it probably exaggerates differences between layers. The slab's free faces can set its gap. The melt's height is fixed by an assumed volume for each oxide, which the added thickness mostly repeats.", "note": "This is one small glass. Its step scatters from glass to glass by 0.6 to 1.2 V, depending on the layer, so only the mean of many is a prediction. A state's shares are as our DFT code divides it among the atoms, and another division would give other shares.", "caution": "Some of these results are doubtful; see the notes after them.", "zero_of_the_shifts": "The blank only adds HfO₂ to HfO₂, which should shift nothing, yet its vacuum step lies 0.26 ± 0.05 V from that of the stack with no layer, for an unknown cause. So the zero of these shifts is unsure by about that much, and those from the blank were mostly more negative than the measured ones.", "threshold_shift_of_all_cells_V": {"mean": -0.295, "standard_error": 0.064, "cells": 128, "mean_from_the_stack_with_no_layer": -0.03}, "r2SCAN": {"vacuum_step_hafnia_less_silica_eV": -2.373, "slab_gap_eV": 3.729, "highest_filled_state_shares": {"O": 0.95, "Si": 0.04, "Hf": 0.0, "Lu": 0.0, "Nd": 0.01}, "lowest_empty_state_shares": {"O": 0.4, "Si": 0.0, "Hf": 0.6, "Lu": 0.0, "Nd": 0.0}, "threshold_shift_V": 1.366, "largest_force_left_eV_per_angstrom": 0.089, "dopants": {"Lu": {"effective_coordination_number": 5.33, "oxygen_bond_angstrom": 2.231, "share_of_its_oxygens_on_Si": 0.4, "share_of_its_oxygens_on_Hf": 0.6}, "Nd": {"effective_coordination_number": 5.34, "oxygen_bond_angstrom": 2.424, "share_of_its_oxygens_on_Si": 0.78, "share_of_its_oxygens_on_Hf": 0.26}}, "Si_O_Si_bridges": 40, "oxygens_on_one_Si": 16, "O_O_bonds": 0}, "structure_from_the_learned_potentials": {"cell_angstrom": [10.5, 10.5, 29.0], "elements": "O Si O Si O O O O O O Si O Si O O O O Si O Si O O O Si O O Si O O O O Si Si Si O O Si O Si O O O O O O O Si Si Si O Si O Si Si O Si O O O O Si O Si Si O O O O O O Si O O Hf O O Hf Hf Hf Hf O Hf O O Hf O Hf Hf Hf Hf O Hf O O O Hf O O Hf Hf O O O O O O O O O O O Hf Hf O O O O O Hf O Hf Hf O Hf Hf O O O Hf O O O O O O O Hf O O O O O O O O O O O O O O Lu O O O Lu Nd Lu O O Lu Nd Nd Nd", "tags": "01110011101001001010010001100110000011100011000111010000011110111111101121121222211212222111122112211222212212121121222121121112222112111112121111111111111111111111", "positions_angstrom": [[3.092, 1.121, 7.495], [10.457, 7.457, 11.817], [7.296, 5.76, 11.815], [6.095, 0.041, 10.198], [2.183, 6.984, 5.704], [3.866, 6.94, 7.744], [1.703, 2.037, 9.666], [10.202, 7.511, 10.235], [2.624, 0.248, 11.553], [9.058, 6.115, 8.413], [3.153, 9.783, 10.314], [5.565, 9.463, 7.336], [1.804, 0.98, 8.46], [0.229, 4.992, 10.019], [3.583, 2.873, 5.681], [0.832, 9.074, 6.342], [9.049, 2.238, 10.407], [8.568, 6.41, 6.903], [2.022, 9.998, 9.176], [7.041, 9.083, 7.898], [3.903, 4.361, 7.978], [9.233, 8.693, 14.712], [1.005, 6.893, 8.015], [4.42, 4.039, 6.464], [9.868, 6.897, 6.013], [3.404, 8.308, 10.885], [4.558, 5.023, 13.386], [9.535, 0.22, 5.334], [8.294, 2.97, 7.963], [0.727, 2.064, 12.101], [4.532, 10.378, 9.76], [8.001, 0.454, 5.867], [0.483, 0.132, 6.069], [3.167, 1.306, 5.89], [6.786, 10.088, 5.129], [8.024, 4.979, 6.28], [2.924, 6.838, 11.365], [5.306, 5.659, 9.818], [6.21, 4.917, 10.978], [7.524, 7.674, 7.144], [7.779, 2.079, 5.688], [0.487, 0.898, 7.516], [6.901, 9.236, 9.524], [10.121, 9.003, 12.235], [7.997, 10.326, 7.396], [5.934, 3.531, 6.67], [3.774, 6.914, 6.1], [7.806, 2.495, 9.458], [2.098, 1.803, 11.221], [10.485, 3.109, 14.351], [7.532, 3.424, 6.612], [6.362, 0.282, 15.276], [3.947, 5.738, 8.851], [5.308, 9.598, 5.74], [4.627, 8.132, 5.388], [0.841, 7.464, 6.491], [4.285, 0.281, 5.322], [6.67, 1.348, 9.408], [4.289, 1.969, 15.941], [10.175, 0.508, 14.089], [0.652, 1.812, 13.718], [4.343, 5.45, 5.636], [10.473, 6.321, 9.16], [5.498, 9.539, 15.9], [7.106, 3.806, 10.2], [1.497, 6.987, 12.077], [3.318, 2.663, 11.716], [2.823, 5.946, 10.004], [6.063, 0.3, 11.794], [1.712, 0.873, 5.257], [10.374, 9.393, 13.766], [5.347, 4.124, 12.199], [3.774, 3.206, 21.864], [6.591, 8.33, 18.31], [5.149, 4.999, 20.077], [8.975, 8.453, 23.819], [1.284, 8.429, 18.611], [10.271, 3.202, 23.447], [2.36, 8.454, 22.346], [5.023, 3.202, 23.449], [6.495, 10.202, 22.057], [1.491, 1.478, 18.476], [5.318, 9.956, 17.526], [9.024, 6.701, 21.861], [8.98, 10.095, 19.745], [8.974, 1.455, 23.819], [10.271, 6.701, 23.447], [10.273, 10.201, 23.448], [7.608, 1.452, 22.343], [1.349, 4.976, 18.539], [2.644, 8.496, 20.22], [4.117, 3.245, 19.658], [5.313, 6.682, 18.132], [9.023, 10.201, 21.862], [3.726, 8.455, 23.822], [6.543, 5.103, 18.573], [2.748, 3.248, 18.094], [3.725, 4.959, 23.823], [2.359, 4.955, 22.347], [3.994, 6.749, 19.741], [5.398, 3.582, 17.987], [0.916, 4.952, 23.869], [3.725, 1.455, 23.821], [8.975, 4.954, 23.82], [1.246, 6.704, 22.058], [10.28, 8.383, 19.954], [9.025, 3.202, 21.861], [6.168, 8.451, 23.867], [8.125, 3.881, 18.038], [6.497, 3.202, 22.058], [0.101, 2.992, 18.465], [5.023, 10.201, 23.448], [2.662, 3.042, 15.775], [7.755, 8.427, 20.166], [6.167, 1.452, 23.87], [7.858, 6.718, 18.204], [1.246, 3.202, 22.06], [1.246, 10.204, 22.059], [7.61, 4.952, 22.343], [8.224, 1.482, 20.115], [2.358, 1.453, 22.347], [9.223, 6.676, 19.702], [0.09, 6.621, 18.081], [7.608, 8.453, 22.344], [4.033, 10.243, 19.671], [2.637, 4.893, 20.163], [5.11, 1.422, 19.373], [3.774, 10.203, 21.863], [5.022, 6.701, 23.447], [6.495, 6.702, 22.056], [3.775, 6.705, 21.863], [7.804, 4.998, 20.251], [5.65, 5.598, 14.392], [0.917, 8.452, 23.871], [8.158, 1.867, 16.345], [2.641, 1.492, 20.189], [9.049, 3.353, 19.729], [5.145, 8.561, 19.791], [10.363, 4.977, 19.984], [0.917, 1.451, 23.871], [2.54, 6.724, 18.335], [6.167, 4.951, 23.869], [6.624, 8.359, 16.07], [2.672, 10.184, 18.151], [1.255, 4.605, 16.459], [0.168, 0.078, 18.859], [4.132, 9.359, 15.127], [3.505, 4.082, 14.219], [8.053, 9.822, 17.955], [1.326, 8.919, 14.211], [9.699, 6.447, 12.831], [8.358, 10.338, 15.898], [2.202, 1.516, 14.197], [3.88, 6.224, 12.508], [9.008, 5.467, 15.478], [2.277, 10.12, 15.72], [7.574, 6.68, 14.108], [6.028, 1.71, 17.198], [0.962, 8.737, 16.699], [1.389, 1.544, 16.496], [9.512, 3.532, 16.296], [0.438, 6.741, 15.495], [9.455, 4.113, 11.56], [4.651, 1.547, 13.101]]}, "structure_after_r2SCAN": {"cell_angstrom": [10.5, 10.5, 29.0], "elements": "O Si O Si O O O O O O Si O Si O O O O Si O Si O O O Si O O Si O O O O Si Si Si O O Si O Si O O O O O O O Si Si Si O Si O Si Si O Si O O O O Si O Si Si O O O O O O Si O O Hf O O Hf Hf Hf Hf O Hf O O Hf O Hf Hf Hf Hf O Hf O O O Hf O O Hf Hf O O O O O O O O O O O Hf Hf O O O O O Hf O Hf Hf O Hf Hf O O O Hf O O O O O O O Hf O O O O O O O O O O O O O O Lu O O O Lu Nd Lu O O Lu Nd Nd Nd", "tags": "01110011101001001010010001100110000011100011000111010000011110111111101121121222211212222111122112211222212212121121222121121112222112111112121111111111111111111111", "positions_angstrom": [[3.092, 1.121, 7.495], [10.583, 7.798, 11.653], [7.4, 5.978, 11.676], [6.141, 0.114, 10.177], [2.183, 6.984, 5.704], [3.866, 6.94, 7.744], [1.796, 2.184, 9.509], [10.191, 7.674, 10.115], [2.757, 0.572, 11.515], [9.058, 6.115, 8.413], [3.24, 10.01, 10.321], [5.565, 9.463, 7.336], [1.804, 0.98, 8.46], [0.291, 5.144, 10.087], [3.583, 2.873, 5.681], [0.832, 9.074, 6.342], [9.107, 2.388, 10.474], [8.568, 6.41, 6.903], [2.021, 10.075, 9.264], [7.041, 9.083, 7.898], [3.903, 4.361, 7.978], [9.214, 9.2, 14.303], [1.005, 6.893, 8.015], [4.42, 4.039, 6.464], [9.868, 6.897, 6.013], [3.558, 8.542, 10.842], [4.729, 5.41, 13.315], [9.535, 0.22, 5.334], [8.294, 2.97, 7.963], [0.864, 2.492, 11.844], [4.582, 10.604, 9.692], [8.001, 0.454, 5.867], [0.483, 0.132, 6.069], [3.167, 1.306, 5.89], [6.786, 10.088, 5.129], [8.024, 4.979, 6.28], [3.04, 7.086, 11.291], [5.352, 5.718, 9.751], [6.286, 5.07, 10.919], [7.524, 7.674, 7.144], [7.779, 2.079, 5.688], [0.487, 0.898, 7.516], [6.887, 9.268, 9.525], [10.34, 9.411, 11.899], [7.997, 10.326, 7.396], [5.934, 3.531, 6.67], [3.774, 6.914, 6.1], [7.881, 2.581, 9.494], [2.256, 2.136, 11.044], [10.317, 3.584, 13.898], [7.532, 3.424, 6.612], [6.393, 0.974, 14.887], [3.947, 5.738, 8.851], [5.308, 9.598, 5.74], [4.627, 8.132, 5.388], [0.841, 7.464, 6.491], [4.285, 0.281, 5.322], [6.781, 1.412, 9.454], [4.254, 2.48, 15.728], [10.274, 0.958, 13.801], [0.674, 2.317, 13.428], [4.343, 5.45, 5.636], [10.464, 6.389, 9.153], [5.497, 10.238, 15.482], [7.17, 3.908, 10.218], [1.601, 7.293, 11.97], [3.504, 2.977, 11.482], [2.885, 6.078, 10.026], [6.087, 0.309, 11.782], [1.712, 0.873, 5.257], [10.452, 9.842, 13.432], [5.473, 4.386, 12.222], [3.778, 3.915, 21.444], [6.559, 9.003, 17.882], [5.136, 5.693, 19.637], [8.979, 9.161, 23.399], [1.217, 9.12, 18.227], [10.276, 3.91, 23.027], [2.364, 9.163, 21.926], [5.028, 3.911, 23.028], [6.499, 10.911, 21.637], [1.448, 2.153, 18.128], [5.29, 10.612, 17.105], [9.028, 7.41, 21.441], [8.919, 10.792, 19.335], [8.978, 2.163, 23.399], [10.275, 7.41, 23.027], [10.277, 10.91, 23.028], [7.613, 2.161, 21.923], [1.305, 5.655, 18.152], [2.627, 9.202, 19.809], [4.121, 3.919, 19.245], [5.272, 7.369, 17.703], [9.028, 10.91, 21.442], [3.73, 9.164, 23.402], [6.506, 5.78, 18.114], [2.718, 3.928, 17.725], [3.729, 5.667, 23.403], [2.363, 5.664, 21.927], [3.962, 7.439, 19.303], [5.364, 4.237, 17.577], [0.92, 5.661, 23.449], [3.729, 2.164, 23.401], [8.979, 5.662, 23.4], [1.25, 7.413, 21.638], [10.222, 9.066, 19.554], [9.029, 3.911, 21.44], [6.172, 9.16, 23.447], [8.064, 4.496, 17.623], [6.501, 3.91, 21.638], [0.085, 3.673, 18.136], [5.027, 10.91, 23.028], [2.703, 3.629, 15.528], [7.716, 9.114, 19.75], [6.171, 2.16, 23.45], [7.828, 7.403, 17.775], [1.25, 3.911, 21.64], [1.25, 10.913, 21.639], [7.614, 5.661, 21.923], [8.165, 2.179, 19.718], [2.362, 2.162, 21.927], [9.178, 7.364, 19.281], [0.06, 7.301, 17.692], [7.613, 9.161, 21.924], [4.015, 10.922, 19.247], [2.628, 5.604, 19.747], [5.124, 2.087, 18.986], [3.778, 10.912, 21.443], [5.026, 7.41, 23.027], [6.499, 7.41, 21.636], [3.779, 7.414, 21.443], [7.767, 5.695, 19.817], [5.826, 5.974, 14.323], [0.921, 9.161, 23.451], [8.232, 2.447, 15.971], [2.668, 2.187, 19.788], [9.001, 4.042, 19.317], [5.123, 9.248, 19.365], [10.323, 5.674, 19.583], [0.921, 2.16, 23.451], [2.5, 7.432, 17.904], [6.171, 5.66, 23.449], [6.579, 9.02, 15.629], [2.635, 10.856, 17.732], [1.173, 5.238, 16.09], [0.164, 0.797, 18.636], [4.132, 10.182, 14.66], [3.51, 4.672, 14.078], [8.018, 10.511, 17.542], [1.366, 9.347, 13.994], [9.784, 6.942, 12.766], [8.427, 10.936, 15.471], [2.203, 2.095, 13.979], [4.102, 6.599, 12.396], [8.952, 6.068, 15.202], [2.209, 10.776, 15.42], [7.608, 7.212, 13.757], [6.104, 2.357, 16.851], [0.689, 9.558, 16.402], [1.25, 2.212, 16.173], [9.526, 4.136, 15.919], [0.338, 7.36, 15.212], [9.401, 4.344, 11.542], [4.686, 1.702, 12.926]]}, "notes_on_the_results": {"known_limit": "Where our DFT code holds a lanthanide's 4f shell in the core, it uses pslibrary's PAW files with an added f projector. That projector was set by agreement with VASP, so a repeat in VASP isn't wholly independent. "}, "run_times": ["melt and quench of 2 cells with the learned potential PET-MAD, 64 runs (164 atoms): 2,451 to 6,297 s each on 4 vCPUs (AMD EPYC, Intel Xeon).", "r²SCAN relaxation in our DFT code, 128 runs (164 atoms): 128 to 1,250 s each on 16 vCPUs (AMD EPYC, Intel Xeon).", "HSE06 single point in our DFT code, 4 runs (164 atoms): 422 to 1,020 s each on 16 vCPUs (AMD EPYC, Intel Xeon)."]}